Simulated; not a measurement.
{"formula": "Ta6FeIn", "space_group": "Pm-3", "property": "magnetocrystalline anisotropy and orbital moments", "method": {"name": "r²SCAN with spin–orbit coupling, by second variation with a local stand-in for r²SCAN's exchange–correlation kernel in the spins' response", "program": "dft", "known_error": "We haven't tested its orbital moments against measurements."}, "notes": ["In the calculated order, spins are opposed in all of the Fe–Fe pairs at 5.20 Å and in none at 7.35 Å. The real crystal's pattern can be another.", "Orbital moments are means over a site's atoms, within atomic spheres, in second variation, and positive where parallel to the atom's spin.", "The finest k-mesh has 125 points, with 157 empty bands and a smearing of 0.1 eV.", "The remaining notes are on the crystal's structure and ground state.", "r²SCAN puts the magnetic metals Cr, Fe and Co too low in energy beside many of their compounds, so one that has been made can seem unstable, most of all where that element is among its competing phases.", "r²SCAN can give a metal moments that are too large, or that the real one lacks, and can choose the wrong order."], "structure": {"cell": {"a": 5.199}, "sites": [["Ta", "6f", 0.2434, 0, 0.5], ["Fe", "1a", 0, 0, 0], ["In", "1b", 0.5, 0.5, 0.5]], "relaxed_in": "r²SCAN", "starting_structure": "a guess, made by putting other elements into a structure that a learned potential had relaxed, and scaling its cell"}, "values": {"anisotropy_constant_MJ_per_m3": null, "orbital_moments_μB": {"spins along a": {"Fe": 0.07}}}, "ground_state": {"method": "r²SCAN", "program": "dft", "energy_above_hull_meV_per_atom": 96, "magnetic_order": "antiferromagnetic"}, "notes_on_the_results": {"notes": ["Spin–orbit coupling is added to the collinear state by second variation. In r²SCAN the spin moments within atomic spheres are Fe ±2.53 μB.", "The crystal and its order are cubic, so to second order in the coupling no direction is favoured. The fourth-order constant that is left isn't calculated. In a metal it is usually some hundredths of a MJ/m³, but can be much more where an atom has a large orbital moment."]}, "run_times": {"this_property": ["r²SCAN single point with force-theorem magnetic anisotropy (16 atoms, 5×5×5 k-mesh, spin-polarised): 27 s on 16 vCPUs (AMD EPYC)."]}}